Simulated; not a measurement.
{"formula": "HfTi3Mn4", "space_group": "P4/mmm", "property": "Bader charges", "method": {"name": "r²SCAN, with Bader's analysis of the density", "program": "our DFT code", "known_error": "In our tests on over 100 crystals, our DFT code's and VASP's mean charges of an element differed by 0.01 e in the median, and by about 0.3 e at most, in perchlorates, where our DFT code's match a calculation with all the electrons."}, "notes": ["A Bader charge is not an oxidation state: in a salt it's usually smaller, and in an alloy it also counts how the atoms share the space.", "Our own script averages the atoms' charges, and gives any maximum of the density on a bond between two like atoms of a non-metal or metalloid to those atoms.", "Electrons between the atoms, as in an electride, count as an atom's unless the density has a maximum there.", "The values leave out spin–orbit coupling.", "The remaining notes are on the crystal's structure and ground state.", "r²SCAN can give a metal moments that are too large, or that the real one lacks, and can choose the wrong order."], "values": {"mean_charges_e": {"Hf": 0.91, "Ti": 1.01, "Mn": -0.98}, "mean_basin_volumes_Å3": {"Hf": 16.3, "Ti": 11.7, "Mn": 18.3}}, "structure": {"cell": {"a": 4.428, "c": 6.345}, "sites": [["Hf", "1a", 0, 0, 0], ["Ti", "1b", 0, 0, 0.5], ["Ti", "1c", 0.5, 0.5, 0], ["Ti", "1d", 0.5, 0.5, 0.5], ["Mn", "4i", 0, 0.5, 0.2671]], "relaxed_in": "r²SCAN", "starting_structure": "a calculated one from the Alexandria database"}, "ground_state": {"method": "r²SCAN", "program": "our DFT code", "energy_above_hull_meV_per_atom": 55, "magnetic_order": "ferrimagnetic"}, "run_times": {"this_property": ["Our DFT code, r²SCAN single point with Bader charges (8 atoms, 720 k-points, spin-polarised): 62 s on 4 vCPUs (AMD EPYC)."]}}